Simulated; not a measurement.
{"formula": "AgAlTeSe", "space_group": "I2_12_12_1", "property": "orbital make-up of the electronic states", "method": {"name": "r²SCAN+rVV10, with Löwdin's projections of the states", "program": "our DFT code", "known_error": "In our tests on 61 crystals, our DFT code and VASP agreed within 0.05 eV on a centre and 1 point on a share nine times in ten, but another choice of orbitals often changes a share by 10 to 60% of itself, and typically moves a centre by 0.1 eV, or by 0.3 for an early metal's d and 0.7 for a metal's p."}, "notes": ["Our DFT code projects the states on free atoms' orbitals, made orthogonal by Löwdin's method, and our own script averages over energy, so counts and shares are approximate.", "A shell's centre is the mean energy of the middle 80% of its filled states, over all its element's atoms, and its marks are the means around their 10% and 90% points. Its count includes its share of the bonds, so a formally empty shell has one too.", "Energies are from the valence-band top, and states are counted down to −12 eV, or −17 for Al 3p, Te 5s, Te 5p and Se 4p. A shell may have gaps between its marks, so its centre is a mean and needn't be a level. Weight in a distant band can pull a mark far out, and the centre too.", "The shares of the highest filled and the lowest empty state are means over any states that are degenerate with them. Those within 0.3 eV can differ, since a flatter band nearby can outweigh that state.", "These states are calculated without spin–orbit coupling, which would split Se 4p and Te 5p.", "The remaining notes are on the crystal's structure and ground state.", "r²SCAN+rVV10 puts Cu's and Ag's filled d levels too high, so such a compound's gap is typically 0.6 to 1.1 eV too narrow, and can close.", "With spin–orbit coupling a gap in r²SCAN+rVV10 is usually too narrow, so it needn't be nearer the real one than the gap without."], "caution": "Some of these results are doubtful; see the notes after them.", "structure": {"cell": {"a": 6.078, "b": 6.281, "c": 11.382}, "sites": [["Ag", "4c", 0, 0.25, 0.1107], ["Al", "4c", 0, 0.25, 0.6164], ["Te", "4a", 0.7328, 0, 0.25], ["Se", "4b", 0.25, 0.9593, 0]], "relaxed_in": "r²SCAN+rVV10", "starting_structure": "a calculated one, made by putting other elements into a structure from the Materials Project or the Crystallography Open Database and relaxing it with the learned potential PET-OMat"}, "values": {"filled_shells": {"Ag 4d": {"electrons_per_atom": 9.9, "centre_eV": -3.29, "lower_mark_eV": -4.1, "upper_mark_eV": -1.6}, "Al 3p": {"electrons_per_atom": 1.7, "centre_eV": null, "lower_mark_eV": null, "upper_mark_eV": -1.5}, "Te 5s": {"electrons_per_atom": 1.7, "centre_eV": -11.06, "lower_mark_eV": -11.3, "upper_mark_eV": -7.4}, "Te 5p": {"electrons_per_atom": 4.6, "centre_eV": -2.37, "lower_mark_eV": -4.8, "upper_mark_eV": -0.3}, "Se 4p": {"electrons_per_atom": 4.7, "centre_eV": -2.97, "lower_mark_eV": -5.3, "upper_mark_eV": -0.7}}, "shares_within_0.3_eV_of_the_valence_band_top_percent": {"Te 5p": 47, "Se 4p": 27, "Ag 4d": 20, "Al 3p": 2, "Te 5s": 1, "the rest": 4}, "shares_within_0.3_eV_of_the_conduction_band_bottom_percent": {"Al 3p": 14, "Te 5s": 5, "Se 4p": 5, "Te 5p": 2, "Ag 4d": 1, "the rest": 72}, "shares_of_the_highest_filled_state_percent": {"Se 4p": 42, "Te 5p": 35, "Ag 4d": 19, "the rest": 4}, "shares_of_the_lowest_empty_state_percent": {"Al 3p": 12, "Te 5s": 7, "Se 4p": 2, "the rest": 79}}, "ground_state": {"method": "r²SCAN+rVV10", "program": "our DFT code", "energy_above_hull_meV_per_atom": 27, "magnetic_order": "none"}, "notes_on_the_results": {"notes": ["Part of Al 3p lies far down, among the s bands, which pull its lower mark down to −12.7 eV, and can pull its centre too, which comes out at −5.31 eV, so neither is given as a value.", "The rest of the states lies in shells that aren't named, such as most elements' outer s, or in no orbital, as between the atoms. At the conduction-band bottom it is so large that the named shells are a poor description. Most metals' empty p shells aren't projected on, so their neighbours' counts and shares take in part of that weight."]}, "run_times": {"this_property": ["Our DFT code, r²SCAN+rVV10 single point with density of states (8 atoms, 5×5×5 k-mesh, 11×11×11 k-mesh for the density of states): 25 s on 16 vCPUs (AMD EPYC)."]}}